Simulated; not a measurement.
{"series": "Knocking atoms off bare Al(111), then modified (added Cl: 9 in the cell, or 10.9 per nm²), along the normal", "what_changes": "the kicked atoms", "about": "These values are gathered from the members' own records, and the series may have further members that aren't given here. A pair of members is compared in the methods that have both. The methods disagree on it if two put it in opposite orders, each by more than any stated margin, and it's otherwise too close to tell if one is within that margin. Signs are counted likewise. A percentage is null where the mean size is within the margin. Agreement between methods doesn't show that they're right.", "quantities": [{"quantity": "the least kick that takes it off, in eV", "methods_and_checks": ["Molecular dynamics in r²SCAN in VASP, on few k-points, with each threshold found to within 3%. Where surfaces are compared, each has one site, chosen for its few bonds to the host, and beside a foreign atom if any is. It needn't be the easiest site. A group's atoms all get the same velocity, and the threshold for a recoil of just one of them could be quite different. A sample was searched again in other functionals. Three thresholds in r²SCAN were checked against electron-beam damage. A threshold's largest part is the energy to free an atom, which was checked by 24 elements' cohesive energies, without zero-point or spin–orbit terms. In r²SCAN those are a mean of 0.36 eV (6%) off, and the differences between elements 0.51 eV (25%), of which 94% have the right sign. The three thresholds meet the marks that were set beforehand, but those differences miss theirs, of 20%, so a comparison between elemental solids is rough."], "members": [{"member": "AlCl from atom 53, with 8 bonds to Al", "r²SCAN": 3.06}, {"member": "AlCl₂ from atom 49, with 2 bonds to Cl", "note": "AlCl₃ leaves. Its own record lists doubts.", "r²SCAN": 3.09}, {"member": "Cl from atom 50, with 1 bond to Al", "r²SCAN": 6.55}]}, {"quantity": "the frozen removal energy, in eV", "methods_and_checks": ["In VASP, on few k-points. The energy to take the kicked atoms far away with every atom frozen, theirs and the slab's, as single points on the r²SCAN structure. The slab and the free atoms are each neutral, and each the lowest that a few starting spins led to. The other methods start from r²SCAN's electronic states, and only rVV10 has long-range dispersion. Nothing relaxes, so it's more than a desorption energy. It can't be measured."], "members": [{"member": "AlCl from atom 53, with 8 bonds to Al", "r²SCAN": 2.52, "r²SCAN+rVV10": 2.85, "PBEsol": 2.64, "RPBE": 1.62}, {"member": "AlCl₂ from atom 49, with 2 bonds to Cl", "note": "Its own record lists doubts.", "r²SCAN": 3.63, "r²SCAN+rVV10": 3.93, "PBEsol": 3.6, "RPBE": 2.79}, {"member": "Cl from atom 50, with 1 bond to Al", "r²SCAN": 4.99, "r²SCAN+rVV10": 5.06, "PBEsol": 5.09, "RPBE": 4.68}], "agreement": {"margin": 0.1, "all methods": {"on_each_member's_sign": {"agree": 3, "disagree": 0}, "on_each_pair's_order": {"agree": 3, "disagree": 0}}, "r²SCAN+rVV10 against r²SCAN": {"on_each_member's_sign": {"agree": 3, "disagree": 0}, "on_each_pair's_order": {"agree": 3, "disagree": 0}, "mean_difference": 0.233, "mean_absolute_difference_as_percent_of_the_mean_size": 6.3, "mean_absolute_difference_in_changes_between_members_as_percent_of_their_mean_size": 10.5}, "PBEsol against r²SCAN": {"on_each_member's_sign": {"agree": 3, "disagree": 0}, "on_each_pair's_order": {"agree": 3, "disagree": 0}, "mean_difference": 0.0633, "mean_absolute_difference_as_percent_of_the_mean_size": 2.2, "mean_absolute_difference_in_changes_between_members_as_percent_of_their_mean_size": 6.1}, "RPBE against r²SCAN": {"on_each_member's_sign": {"agree": 3, "disagree": 0}, "on_each_pair's_order": {"agree": 3, "disagree": 0}, "mean_difference": -0.683, "mean_absolute_difference_as_percent_of_the_mean_size": 18.4, "mean_absolute_difference_in_changes_between_members_as_percent_of_their_mean_size": 23.9}}}]}